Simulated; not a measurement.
{"formula": "Ca5Si3", "space_group": "I4/mcm", "property": "surface energy and work function", "of": {"face": "(0 0 1)", "termination": "half a plane of Si, with 2 Ca at 1.64 Å beneath it as cut"}, "method": {"name": "r²SCAN on a slab", "program": "dft", "known_error": "In our r²SCAN tests, work functions were 0.2 eV too low on average and up to 0.7 (37 faces of 16 crystals), and five elements' mean surface energies within 21% of measurement; compounds' are untested."}, "notes": ["The surface stress is rough: in our test on one face of a metal, it went from 0.8 to 1.9 N/m with the mesh and the thickness.", "The cut leaves half of one plane on each side, and a face that ends in a whole plane can have very different values.", "The cut breaks 17.1 Ca–Si (3.25 to 3.69 Å) and 6.8 Ca–Ca (3.60 Å) bonds per nm², for the two new faces together.", "The slab is bare and stoichiometric. A learned potential (PET-OMat) chose its cut and starting positions, from which r²SCAN relaxed it. A reconstruction may have been missed, and no other thickness was tried."], "structure": {"cell": {"a": 7.644, "c": 14.757}, "sites": [["Ca", "4c", 0, 0, 0], ["Ca", "16l", 0.181, 0.681, 0.1391], ["Si", "4a", 0, 0, 0.25], ["Si", "8h", 0.3879, 0.8879, 0]], "relaxed_in": "r²SCAN", "starting_structure": "a measured one from the Crystallography Open Database", "slab": {"atoms": 32, "thickness_A": 14.8, "surface_cell": {"a": 7.64, "b": 7.64, "gamma": 90.0}}}, "values": {"surface_energy_J_per_m2": 0.92, "work_function_eV": 3.9, "tensile_surface_stress_averaged_over_directions_N_per_m": -0.9, "outer_atoms_move_out_from_slab_middle_A": {"Si": -0.61}}, "ground_state": {"method": "r²SCAN", "program": "dft", "energy_above_hull_meV_per_atom": 0, "magnetic_order": "none"}, "notes_on_the_results": {"notes": ["Another cut of this face gives 1.04 J/m², as the mean of its two sides."]}, "run_times": {"this_property": ["The learned potential PET-OMat, first guess at the structure, which DFT may not use (16 atoms): 9 s on 4 vCPUs (AMD EPYC).", "The learned potential PET-OMat, screening and relaxations of candidate slabs, 3 runs (at most 112 atoms): from 57 s (1 face) to 5.7 min (14 faces) on 16 vCPUs (AMD EPYC), summing to 7.9 min.", "r²SCAN relaxation in a fixed cell, 6 runs (cell with vacuum): from 20 s (32 atoms, 25 k-points, 4 steps) to 2.1 min (32 atoms, 20 k-points, 10 steps) on 16 vCPUs (AMD EPYC), summing to 6.9 min.", "r²SCAN single point, 10 runs: from 26 s (16 atoms, 576 k-points) to 85 s (32 atoms, 240 k-points) on 16 vCPUs (AMD EPYC), summing to 9.2 min.", "Together these used 6.4 vCPU-hours.", "These runs were for 6 cuts of its faces together."]}}